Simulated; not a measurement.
{"formula": "Mg2Zr3Ag2", "space_group": "Cmmm", "property": "Bader charges", "method": {"name": "r²SCAN, with Bader's analysis of the density", "program": "our DFT code", "known_error": "In our tests on over 100 crystals, our DFT code's and VASP's mean charges of an element differed by 0.01 e in the median, and by about 0.3 e at most, in perchlorates, where our DFT code's match a calculation with all the electrons."}, "notes": ["A Bader charge is not an oxidation state: in a salt it's usually smaller, and in an alloy it also counts how the atoms share the space.", "Our own script averages the atoms' charges, and gives any maximum of the density on a bond between two like atoms of a non-metal or metalloid to those atoms.", "Electrons between the atoms, as in an electride, count as an atom's unless the density has a maximum there."], "structure": {"cell": {"a": 3.284, "b": 28.202, "c": 3.238}, "sites": [["Mg", "4i", 0, 0.2027, 0], ["Zr", "2c", 0.5, 0, 0.5], ["Zr", "4i", 0, 0.0759, 0], ["Ag", "4j", 0, 0.3558, 0.5]], "relaxed_in": "r²SCAN", "starting_structure": "a calculated one from the Alexandria database"}, "values": {"mean_charges_e": {"Mg": 1.04, "Zr": 0.41, "Ag": -1.65}, "mean_basin_volumes_Å3": {"Mg": 13.5, "Zr": 20.8, "Ag": 30.3}}, "ground_state": {"method": "r²SCAN", "program": "our DFT code", "energy_above_hull_meV_per_atom": 74, "magnetic_order": "none"}, "run_times": {"this_property": ["Our DFT code, r²SCAN single point with Bader charges (7 atoms, 675 k-points): 23 s on 4 vCPUs (AMD EPYC)."]}}